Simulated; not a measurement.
{"formula": "Na2PbCoO4", "space_group": "I-4", "property": "effective masses", "method": {"name": "r²SCAN+U without spin–orbit coupling or phonons, as the bare bands' conductivity masses, averaged over each edge's carriers at 300 K", "program": "The DFT code and BoltzTraP2 26.3.1"}, "notes": ["A carrier's mass is the harmonic mean over directions.", "The distance to the next band is the least at one k-point, among the states within 0.1 eV of the edge.", "A density-of-states mass is that of one band with both spins which would hold as many carriers.", "The moments are held in their order, which a real crystal may have lost at 300 K. Another order, even of nearly the same energy, can halve or double a heavy mass.", "These masses can depend strongly on the U, and with the same U two codes differed by a quarter in one of our tests. Real carriers in such a crystal may hop as small polarons, which are left out.", "Coordinates of k are in the reciprocal axes of the conventional cell.", "The remaining notes are on the crystal's structure and ground state.", "In our tests on oxides, the gap in r²SCAN with a U missed measured ones by 0.5 eV on average, and was about as often too wide as too narrow.", "r²SCAN+U can choose the wrong magnetic order, or give one to a crystal that really has none."], "caution": "Some of these results are doubtful; see the notes after them.", "values": {"electron_mass_mₑ": 0.29, "electron_masses_by_direction_mₑ": {"in the ab plane": 0.4, "along c": 0.18}, "electron_density_of_states_mass_mₑ": 0.18, "effective_density_of_conduction_states_at_300_K_per_cm3": 2e+18, "conduction_bottom_at": "Γ", "distance_to_the_next_conduction_band_of_its_spin_eV": "over 5", "distance_to_the_conduction_bottom_of_the_other_spin_eV": 0.13, "hole_mass_mₑ": 3.1, "hole_masses_by_direction_mₑ": {"in the ab plane": 2.2, "along c": 27}, "hole_density_of_states_mass_mₑ": 5.8, "effective_density_of_valence_states_at_300_K_per_cm3": 3.5e+20, "valence_top_at": "zone-boundary point k = (0.5, 0.5, 0.5)", "distance_to_the_next_valence_band_of_its_spin_eV": 0.24, "distance_to_the_valence_top_of_the_other_spin_eV": 0.15}, "structure": {"cell": {"a": 5.55, "c": 7.456}, "sites": [["Na", "2a", 0, 0, 0], ["Na", "2c", 0, 0.5, 0.25], ["Pb", "2b", 0, 0, 0.5], ["Co", "2d", 0, 0.5, 0.75], ["O", "8g", 0.2056, 0.2542, 0.6396]], "relaxed_in": "r²SCAN+U (U = 2.3 eV on Co)", "starting_structure": "a calculated one from the Alexandria database"}, "ground_state": {"method": "r²SCAN+U", "program": "dft", "energy_above_hull_meV_per_atom": 145, "magnetic_order": "ferromagnetic"}, "notes_on_the_results": {"notes": ["Electrons, whose edge lies at Γ: 0.40 mₑ in the ab plane and 0.18 along c, with a harmonic mean of 0.29. Their density-of-states mass, that of one band with both spins which would hold as many carriers as all their valleys do, is 0.18 mₑ. At the edge's own wavevector, the next band of its spin lies 5.47 eV higher. Among the states within 0.1 eV of the edge, that vertical distance falls to about 5.34 eV. The other spin's edge lies about 0.13 eV higher.", "The gap of these bands, 0.25 eV, is well under HSE06's, 0.89, but HSE06 can overstate the gaps of such compounds, so either may be the nearer.", "The real crystal may be a metal, without these band edges."], "on_the_method": {"known_error": "We have no test on magnets or on bands as narrow as its holes', whose masses depend strongly on the functional and the U, and whose real carriers often hop as small polarons."}}, "run_times": {"this_property": ["r²SCAN+U single point with band energies, 6 runs (8 atoms, 8×8×8 k-mesh, spin-polarised): from 13 s (bands at 67 k-points) to 40 s (bands at 294 k-points) on 16 vCPUs, summing to 2.4 min.", "BoltzTraP2, band interpolation and Boltzmann transport (8 atoms, 5 bands, 658 irreducible k-points): 31 s on 4 vCPUs (AMD EPYC).", "Together these used 40 vCPU-minutes."]}}